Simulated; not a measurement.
{"material": "amorphous In₀.₉P₀.₁O₁.₆ on Si", "family": "amorphous insulators on silicon, germanium and other cubic channels", "design": {"channel": "Si", "host": "In", "guest": "P", "share": 0.1, "nitrogen": 0}, "what": "one periodic stack of amorphous In₀.₉P₀.₁O₁.₆ and Si(001), with two interfaces", "formula": "In45O96P5Si88", "method": "A stack is periodic, with two abrupt interfaces on Si(001), and has no native oxide, interlayer, hydrogen or fixed charge. The insulator has just enough extra anions to take the electrons of the faces' cut bonds. The insulator was melted and quenched between the faces by the learned potential PET-MAD, with every mass set to 25 u, under restraints that keep the channel whole, its back bonds free of anions, the anions apart and the film unpolarised. Then r²SCAN relaxed it for up to about eight steps at one k-point, with the channel's inner planes held, and lined up the two sides by the potentials at their atoms. The insulator's edges are medians over 6 cells of the glass alone, which PET-MAD quenched and r²SCAN relaxed. They are from PBE0 with 1/ε∞ of exact exchange, in one snapshot of PET-MAD's zero-point and 300 K vibrations. The channel's edges are HSE06's at r²SCAN's lattice, with the valence edge raised as spin–orbit coupling raises r²SCAN's. The code is our DFT code, but for the channel's lattice and spin–orbit shift and the glass's ε∞, which are VASP's.", "check_against_measurements": {"summary": "This method failed its check, against internal photoemission from one group on 12 channels and photoemission from seven groups on silicon. Between channels, a change in the insulator's conduction edge over the channel's valence edge was 0.68 eV off (root mean square), where 0.5 was allowed and predicting no change gives 0.70. A change of insulator was 0.69 eV off for electrons, against 0.64, and 0.87 for holes, against 0.92. Without silica, both were about twice as far off as predicting no change. Against internal photoemission, the conduction edges of insulators other than silica lay 0.5 eV too low on silicon, on average, and 0.5 eV too high on germanium. Barriers for holes were 0.7 eV too high on average, and Al₂O₃'s and HfO₂'s on silicon 0.9 to 2.3 eV too high. Nine of the alloy channels weren't compared, SiGe among them. The channel's gap, which the barrier for electrons subtracts, is unchecked, as are the density, the permittivity and the bonds.", "properties": {}}, "caveats": ["The potential feels no long-range field, and it sets where the ions near the interface end up, and so the interface's dipole. Melting eight pairs again in r²SCAN moved their mean barriers by up to 0.7 eV, and the standard errors leave that out.", "A stack has a gap if r²SCAN gives it over 0.3 eV at its one k-point. The others are averaged in, and the mean is unsound if they are the majority.", "By our own rule, a cell is partly crystallised if its cations' strongest Bragg peak is over half a perfect crystal's. Glassy ones have 0.15 to 0.4 of it, and some lie between.", "The hybrid's gaps of these glasses can miss those of real films by about 2 eV either way. Silica's is 9.9 eV against a measured 8.9 (Afanas'ev and Stesmans, 2000)."], "this_stack": {"electron_barrier_ev": -1.365, "hole_barrier_ev": 3.243, "r2scan_gap_at_one_k_point_ev": 0.43}, "mean_of_all_stacks": {"electron_barrier_ev": null, "hole_barrier_ev": null, "percent_with_a_gap": 20.0}, "partly_crystallised": false, "strongest_bragg_peak_of_the_cations": 0.258, "mean_atom_of_the_channel_faces": {"bonds_to_insulator_anions": 2.125, "bonds_to_insulator_cations": 0.0, "bonds_along_the_face": 0.0, "share_with_under_four_bonds": 0.0}, "largest_force_left_ev_angstrom": 0.158, "quench_ps": 13.8, "structure_from_learned_potential": {"lattice_angstrom": [[10.88, 0.0, 0.0], [0.0, 10.88, 0.0], [0.0, 0.0, 32.36]], "sites_fractional": [["Si", 0.0246, 0.0182, 0.4236], ["Si", 0.2257, 0.2334, 0.4263], ["Si", 0.9764, 0.4799, 0.4279], ["Si", 0.2743, 0.7694, 0.422], ["Si", 0.4498, 0.0035, 0.4298], ["Si", 0.777, 0.2625, 0.4213], ["Si", 0.5294, 0.5148, 0.4195], ["Si", 0.7356, 0.7195, 0.421], ["Si", 0.1237, 0.3798, 0.3846], ["Si", 0.3648, 0.1311, 0.38], ["Si", 0.1274, 0.8736, 0.3805], ["Si", 0.3825, 0.6268, 0.3801], ["Si", 0.6335, 0.3717, 0.3788], ["Si", 0.8857, 0.1245, 0.3795], ["Si", 0.6418, 0.8721, 0.3807], ["Si", 0.8776, 0.615, 0.3802], ["Si", 0.0049, 0.2553, 0.3377], ["Si", 0.2476, 0.0002, 0.3367], ["Si", 0.0001, 0.7485, 0.3385], ["Si", 0.2509, 0.5011, 0.3393], ["Si", 0.5003, 0.2491, 0.3381], ["Si", 0.7566, 0.0023, 0.337], ["Si", 0.5027, 0.7543, 0.3373], ["Si", 0.7524, 0.4982, 0.3358], ["Si", 0.125, 0.125, 0.2942], ["Si", 0.375, 0.375, 0.2942], ["Si", 0.125, 0.625, 0.2942], ["Si", 0.375, 0.875, 0.2942], ["Si", 0.625, 0.125, 0.2942], ["Si", 0.875, 0.375, 0.2942], ["Si", 0.625, 0.625, 0.2942], ["Si", 0.875, 0.875, 0.2942], ["Si", 0.0, 0.0, 0.2522], ["Si", 0.25, 0.25, 0.2522], ["Si", 0.0, 0.5, 0.2522], ["Si", 0.25, 0.75, 0.2522], ["Si", 0.5, 0.0, 0.2522], ["Si", 0.75, 0.25, 0.2522], ["Si", 0.5, 0.5, 0.2522], ["Si", 0.75, 0.75, 0.2522], ["Si", 0.125, 0.375, 0.2101], ["Si", 0.375, 0.125, 0.2101], ["Si", 0.125, 0.875, 0.2101], ["Si", 0.375, 0.625, 0.2101], ["Si", 0.625, 0.375, 0.2101], ["Si", 0.875, 0.125, 0.2101], ["Si", 0.625, 0.875, 0.2101], ["Si", 0.875, 0.625, 0.2101], ["Si", 0.0, 0.25, 0.1681], ["Si", 0.25, 0.0, 0.1681], ["Si", 0.0, 0.75, 0.1681], ["Si", 0.25, 0.5, 0.1681], ["Si", 0.5, 0.25, 0.1681], ["Si", 0.75, 0.0, 0.1681], ["Si", 0.5, 0.75, 0.1681], ["Si", 0.75, 0.5, 0.1681], ["Si", 0.125, 0.125, 0.1261], ["Si", 0.375, 0.375, 0.1261], ["Si", 0.125, 0.625, 0.1261], ["Si", 0.375, 0.875, 0.1261], ["Si", 0.625, 0.125, 0.1261], ["Si", 0.875, 0.375, 0.1261], ["Si", 0.625, 0.625, 0.1261], ["Si", 0.875, 0.875, 0.1261], ["Si", 0.0007, 0.0006, 0.0841], ["Si", 0.2482, 0.2534, 0.081], ["Si", 0.0007, 0.5036, 0.082], ["Si", 0.254, 0.7483, 0.0835], ["Si", 0.4962, 0.0047, 0.0845], ["Si", 0.7485, 0.25, 0.0864], ["Si", 0.4964, 0.5029, 0.0825], ["Si", 0.7447, 0.7525, 0.0849], ["Si", 0.1264, 0.3827, 0.0372], ["Si", 0.3774, 0.1276, 0.0393], ["Si", 0.1285, 0.877, 0.0428], ["Si", 0.3819, 0.6334, 0.0377], ["Si", 0.6176, 0.3642, 0.0447], ["Si", 0.8757, 0.1312, 0.0447], ["Si", 0.6226, 0.8805, 0.0438], ["Si", 0.8574, 0.6243, 0.0414], ["Si", 0.9673, 0.2785, 0.0005], ["Si", 0.2688, 0.9819, 0.0005], ["Si", 0.0407, 0.7583, 0.9901], ["Si", 0.2325, 0.5349, 0.9958], ["Si", 0.5318, 0.2218, 0.9981], ["Si", 0.7395, 0.0152, 0.0041], ["Si", 0.4892, 0.7884, 0.9958], ["Si", 0.7527, 0.4735, 0.0047], ["O", 0.0877, 0.9757, 0.6054], ["O", 0.7864, 0.1637, 0.894], ["O", 0.2869, 0.5054, 0.9516], ["In", 0.8973, 0.3834, 0.7728], ["In", 0.596, 0.2253, 0.705], ["O", 0.2693, 0.272, 0.4735], ["O", 0.7855, 0.0042, 0.8003], ["O", 0.694, 0.6383, 0.6888], ["O", 0.7018, 0.2702, 0.5511], ["In", 0.1166, 0.49, 0.7224], ["O", 0.0052, 0.5416, 0.4726], ["O", 0.8792, 0.3635, 0.4417], ["O", 0.5462, 0.4095, 0.7077], ["O", 0.3708, 0.8791, 0.9855], ["O", 0.0475, 0.3747, 0.8824], ["O", 0.2487, 0.1514, 0.5751], ["O", 0.6383, 0.724, 0.7927], ["In", 0.9936, 0.0243, 0.9485], ["In", 0.3806, 0.0243, 0.6946], ["O", 0.9872, 0.5748, 0.6832], ["In", 0.4248, 0.7331, 0.7983], ["In", 0.6356, 0.9176, 0.7711], ["O", 0.4391, 0.6259, 0.7467], ["O", 0.482, 0.9221, 0.8129], ["O", 0.9425, 0.0191, 0.6961], ["O", 0.9938, 0.6907, 0.7959], ["In", 0.6137, 0.9035, 0.5815], ["O", 0.5126, 0.5156, 0.9115], ["P", 0.6238, 0.6836, 0.6497], ["In", 0.3332, 0.5833, 0.8971], ["In", 0.6155, 0.548, 0.7465], ["In", 0.0829, 0.8378, 0.8765], ["O", 0.9746, 0.2285, 0.6314], ["In", 0.3728, 0.4061, 0.6814], ["O", 0.8882, 0.4948, 0.8377], ["In", 0.2652, 0.0899, 0.901], ["In", 0.8238, 0.9978, 0.8622], ["O", 0.996, 0.2074, 0.9582], ["O", 0.7941, 0.862, 0.7312], ["O", 0.5175, 0.509, 0.5476], ["O", 0.9787, 0.7864, 0.6472], ["O", 0.6834, 0.5415, 0.9648], ["O", 0.2205, 0.7061, 0.4626], ["In", 0.9181, 0.4196, 0.647], ["In", 0.9317, 0.8748, 0.591], ["In", 0.3846, 0.4171, 0.509], ["O", 0.2556, 0.9285, 0.5315], ["In", 0.1098, 0.6449, 0.6333], ["O", 0.6619, 0.9233, 0.8866], ["O", 0.6308, 0.6182, 0.4356], ["O", 0.2339, 0.272, 0.9168], ["O", 0.4379, 0.2472, 0.5366], ["In", 0.8166, 0.9596, 0.5022], ["O", 0.1215, 0.635, 0.9888], ["O", 0.2431, 0.7176, 0.594], ["In", 0.0724, 0.4899, 0.5421], ["In", 0.9328, 0.004, 0.7608], ["O", 0.5611, 0.7737, 0.9521], ["O", 0.4729, 0.0363, 0.6029], ["O", 0.0353, 0.6883, 0.5445], ["In", 0.321, 0.9108, 0.593], ["P", 0.6289, 0.2991, 0.8071], ["O", 0.185, 0.2215, 0.8449], ["O", 0.4521, 0.0631, 0.906], ["O", 0.2279, 0.3357, 0.719], ["O", 0.4269, 0.2028, 0.6714], ["O", 0.566, 0.2484, 0.8452], ["O", 0.2175, 0.7153, 0.7879], ["O", 0.4241, 0.7138, 0.8622], ["In", 0.1933, 0.2316, 0.7762], ["In", 0.8586, 0.3303, 0.874], ["O", 0.8773, 0.7965, 0.8689], ["O", 0.0777, 0.9057, 0.7945], ["O", 0.0048, 0.1849, 0.7647], ["O", 0.0437, 0.3051, 0.5329], ["O", 0.6473, 0.9966, 0.5253], ["In", 0.4736, 0.8924, 0.8795], ["O", 0.7381, 0.1644, 0.6704], ["O", 0.966, 0.9708, 0.4663], ["O", 0.7528, 0.3758, 0.6232], ["In", 0.8732, 0.6961, 0.7135], ["O", 0.776, 0.2857, 0.8124], ["O", 0.1321, 0.1177, 0.4384], ["O", 0.706, 0.394, 0.9065], ["O", 0.3627, 0.8806, 0.7417], ["O", 0.154, 0.6638, 0.8781], ["O", 0.4822, 0.4307, 0.4567], ["O", 0.7931, 0.775, 0.4641], ["In", 0.7845, 0.1829, 0.6062], ["O", 0.8945, 0.1056, 0.5484], ["O", 0.0091, 0.0144, 0.8847], ["P", 0.1811, 0.3254, 0.8773], ["In", 0.6834, 0.4656, 0.572], ["In", 0.0624, 0.1573, 0.5781], ["In", 0.7432, 0.9732, 0.6782], ["In", 0.3137, 0.0103, 0.7947], ["O", 0.81, 0.558, 0.7584], ["O", 0.863, 0.383, 0.9883], ["O", 0.1884, 0.0759, 0.6983], ["O", 0.7747, 0.983, 0.613], ["O", 0.6383, 0.1157, 0.9864], ["O", 0.0535, 0.4838, 0.607], ["O", 0.2964, 0.8759, 0.6594], ["O", 0.261, 0.9358, 0.863], ["In", 0.8644, 0.2911, 0.5129], ["In", 0.7408, 0.7964, 0.9257], ["O", 0.603, 0.4367, 0.8015], ["O", 0.8129, 0.8139, 0.5469], ["O", 0.0357, 0.83, 0.9462], ["O", 0.9009, 0.7146, 0.0019], ["O", 0.6803, 0.634, 0.6104], ["In", 0.408, 0.2221, 0.6031], ["In", 0.035, 0.1916, 0.6942], ["O", 0.8122, 0.9495, 0.9647], ["O", 0.486, 0.6428, 0.6542], ["O", 0.1954, 0.0305, 0.9593], ["O", 0.3705, 0.8789, 0.4363], ["O", 0.5901, 0.9661, 0.418], ["O", 0.5963, 0.2192, 0.7699], ["In", 0.4038, 0.6005, 0.5888], ["In", 0.5905, 0.1685, 0.5088], ["In", 0.5969, 0.1909, 0.9063], ["O", 0.2439, 0.5809, 0.6822], ["O", 0.7402, 0.2015, 0.4675], ["In", 0.7931, 0.6618, 0.8266], ["O", 0.5772, 0.0161, 0.7165], ["O", 0.7152, 0.6233, 0.8948], ["O", 0.2525, 0.4387, 0.8602], ["O", 0.3828, 0.4118, 0.6178], ["In", 0.8769, 0.6622, 0.5078], ["O", 0.4506, 0.0776, 0.4734], ["In", 0.2114, 0.7412, 0.5238], ["In", 0.2959, 0.1116, 0.5127], ["P", 0.6474, 0.5175, 0.918], ["O", 0.9533, 0.3586, 0.7092], ["In", 0.0779, 0.5439, 0.8371], ["O", 0.627, 0.8255, 0.6502], ["In", 0.3579, 0.7298, 0.6994], ["P", 0.0949, 0.7737, 0.7764], ["O", 0.8385, 0.4886, 0.5338], ["O", 0.0696, 0.7801, 0.7293], ["In", 0.1008, 0.9257, 0.6701], ["O", 0.467, 0.7858, 0.5752], ["O", 0.0884, 0.4295, 0.784], ["O", 0.2615, 0.5395, 0.5353], ["O", 0.506, 0.2803, 0.9539]]}, "structure_after_r2scan": {"lattice_angstrom": [[10.88, 0.0, 0.0], [0.0, 10.88, 0.0], [0.0, 0.0, 32.36]], "sites_fractional": [["Si", 0.022, 0.0147, 0.4207], ["Si", 0.2234, 0.2289, 0.4239], ["Si", 0.9731, 0.4767, 0.4258], ["Si", 0.2692, 0.7655, 0.4194], ["Si", 0.446, 0.9983, 0.427], ["Si", 0.7716, 0.2621, 0.4187], ["Si", 0.5264, 0.5135, 0.4173], ["Si", 0.7322, 0.7165, 0.4188], ["Si", 0.1232, 0.3789, 0.3838], ["Si", 0.3631, 0.1299, 0.3782], ["Si", 0.1248, 0.8714, 0.3788], ["Si", 0.3801, 0.6251, 0.3788], ["Si", 0.6304, 0.3713, 0.3771], ["Si", 0.8819, 0.1229, 0.3784], ["Si", 0.6409, 0.8704, 0.3791], ["Si", 0.8764, 0.614, 0.3789], ["Si", 0.0034, 0.254, 0.3372], ["Si", 0.2463, 0.9984, 0.3357], ["Si", 0.9986, 0.7471, 0.3373], ["Si", 0.2501, 0.5, 0.3383], ["Si", 0.4988, 0.2478, 0.337], ["Si", 0.7546, 0.0008, 0.336], ["Si", 0.5021, 0.7536, 0.3368], ["Si", 0.7513, 0.4971, 0.3349], ["Si", 0.125, 0.125, 0.2942], ["Si", 0.375, 0.375, 0.2942], ["Si", 0.125, 0.625, 0.2942], ["Si", 0.375, 0.875, 0.2942], ["Si", 0.625, 0.125, 0.2942], ["Si", 0.875, 0.375, 0.2942], ["Si", 0.625, 0.625, 0.2942], ["Si", 0.875, 0.875, 0.2942], ["Si", 0.0, 0.0, 0.2522], ["Si", 0.25, 0.25, 0.2522], ["Si", 0.0, 0.5, 0.2522], ["Si", 0.25, 0.75, 0.2522], ["Si", 0.5, 0.0, 0.2522], ["Si", 0.75, 0.25, 0.2522], ["Si", 0.5, 0.5, 0.2522], ["Si", 0.75, 0.75, 0.2522], ["Si", 0.125, 0.375, 0.2101], ["Si", 0.375, 0.125, 0.2101], ["Si", 0.125, 0.875, 0.2101], ["Si", 0.375, 0.625, 0.2101], ["Si", 0.625, 0.375, 0.2101], ["Si", 0.875, 0.125, 0.2101], ["Si", 0.625, 0.875, 0.2101], ["Si", 0.875, 0.625, 0.2101], ["Si", 0.0, 0.25, 0.1681], ["Si", 0.25, 0.0, 0.1681], ["Si", 0.0, 0.75, 0.1681], ["Si", 0.25, 0.5, 0.1681], ["Si", 0.5, 0.25, 0.1681], ["Si", 0.75, 0.0, 0.1681], ["Si", 0.5, 0.75, 0.1681], ["Si", 0.75, 0.5, 0.1681], ["Si", 0.125, 0.125, 0.1261], ["Si", 0.375, 0.375, 0.1261], ["Si", 0.125, 0.625, 0.1261], ["Si", 0.375, 0.875, 0.1261], ["Si", 0.625, 0.125, 0.1261], ["Si", 0.875, 0.375, 0.1261], ["Si", 0.625, 0.625, 0.1261], ["Si", 0.875, 0.875, 0.1261], ["Si", 0.9995, 0.0015, 0.0842], ["Si", 0.2481, 0.2524, 0.0813], ["Si", 0.9993, 0.5036, 0.0827], ["Si", 0.2549, 0.7471, 0.0834], ["Si", 0.4948, 0.0055, 0.0842], ["Si", 0.7459, 0.2518, 0.0854], ["Si", 0.4978, 0.5006, 0.0816], ["Si", 0.7449, 0.752, 0.0853], ["Si", 0.1207, 0.3786, 0.0386], ["Si", 0.3746, 0.1271, 0.0381], ["Si", 0.1259, 0.8749, 0.0439], ["Si", 0.3798, 0.6288, 0.0366], ["Si", 0.6143, 0.361, 0.041], ["Si", 0.8751, 0.132, 0.0443], ["Si", 0.6202, 0.8772, 0.0442], ["Si", 0.857, 0.6226, 0.0427], ["Si", 0.9656, 0.2781, 0.999], ["Si", 0.263, 0.9806, 0.001], ["Si", 0.0408, 0.7538, 0.9916], ["Si", 0.226, 0.5252, 0.9978], ["Si", 0.5279, 0.2143, 0.9946], ["Si", 0.7377, 0.0135, 0.0063], ["Si", 0.4817, 0.7889, 0.9964], ["Si", 0.7561, 0.4731, 0.0049], ["O", 0.0767, 0.9634, 0.5979], ["O", 0.7873, 0.1591, 0.898], ["O", 0.2685, 0.4723, 0.9544], ["In", 0.901, 0.3423, 0.7684], ["In", 0.6001, 0.2033, 0.7041], ["O", 0.2667, 0.2651, 0.4711], ["O", 0.7921, 0.9755, 0.802], ["O", 0.6847, 0.6164, 0.6896], ["O", 0.695, 0.2539, 0.5501], ["In", 0.11, 0.4829, 0.7228], ["O", 0.9995, 0.5362, 0.4713], ["O", 0.8748, 0.3617, 0.4384], ["O", 0.5396, 0.3831, 0.7096], ["O", 0.3634, 0.8774, 0.9851], ["O", 0.0497, 0.3382, 0.8695], ["O", 0.2427, 0.1461, 0.5723], ["O", 0.6459, 0.7016, 0.7971], ["In", 0.99, 0.024, 0.9499], ["In", 0.3791, 0.0095, 0.6932], ["O", 0.9786, 0.5556, 0.6784], ["In", 0.4349, 0.6952, 0.8035], ["In", 0.6368, 0.8939, 0.7725], ["O", 0.4479, 0.6121, 0.7474], ["O", 0.4758, 0.888, 0.8126], ["O", 0.943, 0.9901, 0.6924], ["O", 0.0061, 0.7142, 0.8155], ["In", 0.6223, 0.8836, 0.5759], ["O", 0.499, 0.515, 0.9251], ["P", 0.6208, 0.6646, 0.6499], ["In", 0.3214, 0.5605, 0.9024], ["In", 0.6156, 0.5156, 0.7486], ["In", 0.0689, 0.8122, 0.8808], ["O", 0.9665, 0.213, 0.6257], ["In", 0.3697, 0.3857, 0.6807], ["O", 0.8883, 0.5113, 0.8584], ["In", 0.2429, 0.06, 0.897], ["In", 0.826, 0.9992, 0.8639], ["O", 0.993, 0.2103, 0.9556], ["O", 0.7923, 0.837, 0.7307], ["O", 0.5129, 0.4962, 0.5453], ["O", 0.9934, 0.7708, 0.6443], ["O", 0.6946, 0.5507, 0.9654], ["O", 0.2119, 0.7032, 0.4596], ["In", 0.914, 0.4051, 0.6428], ["In", 0.9331, 0.8416, 0.5874], ["In", 0.3805, 0.4062, 0.5061], ["O", 0.2599, 0.9163, 0.5291], ["In", 0.1142, 0.6237, 0.6322], ["O", 0.6544, 0.9404, 0.8904], ["O", 0.6274, 0.6164, 0.4339], ["O", 0.2327, 0.2458, 0.9069], ["O", 0.4346, 0.2373, 0.5339], ["In", 0.8177, 0.9475, 0.4994], ["O", 0.1244, 0.6331, 0.9877], ["O", 0.2427, 0.7031, 0.5908], ["In", 0.0675, 0.4786, 0.5379], ["In", 0.9279, 0.9798, 0.7577], ["O", 0.5495, 0.7802, 0.9512], ["O", 0.4798, 0.0247, 0.5946], ["O", 0.0247, 0.6852, 0.5424], ["In", 0.3341, 0.8919, 0.589], ["P", 0.6552, 0.2782, 0.8078], ["O", 0.2091, 0.2115, 0.832], ["O", 0.4298, 0.0385, 0.9009], ["O", 0.2312, 0.3308, 0.7227], ["O", 0.4298, 0.1833, 0.6687], ["O", 0.5879, 0.1965, 0.8384], ["O", 0.2268, 0.7029, 0.7931], ["O", 0.4181, 0.6892, 0.8664], ["In", 0.2055, 0.1854, 0.7646], ["In", 0.8583, 0.3325, 0.8842], ["O", 0.8619, 0.7984, 0.8784], ["O", 0.0948, 0.8896, 0.7761], ["O", 0.0048, 0.1617, 0.7603], ["O", 0.0363, 0.2939, 0.5281], ["O", 0.6449, 0.9804, 0.5195], ["In", 0.4736, 0.8665, 0.8817], ["O", 0.7405, 0.1397, 0.6687], ["O", 0.9658, 0.9624, 0.4631], ["O", 0.7458, 0.3553, 0.6223], ["In", 0.8642, 0.6612, 0.716], ["O", 0.7964, 0.2909, 0.8214], ["O", 0.1293, 0.1138, 0.4355], ["O", 0.6899, 0.4012, 0.9058], ["O", 0.3512, 0.8667, 0.7368], ["O", 0.1479, 0.6413, 0.8855], ["O", 0.4763, 0.4287, 0.4538], ["O", 0.7933, 0.7679, 0.4619], ["In", 0.7783, 0.1615, 0.6041], ["O", 0.8869, 0.0951, 0.5424], ["O", 0.0158, 0.0041, 0.8859], ["P", 0.1883, 0.3035, 0.8671], ["In", 0.6748, 0.4468, 0.5717], ["In", 0.0555, 0.1436, 0.5723], ["In", 0.743, 0.9479, 0.6764], ["In", 0.2998, 0.9645, 0.7941], ["O", 0.8079, 0.5183, 0.7575], ["O", 0.8643, 0.3849, 0.9853], ["O", 0.185, 0.0737, 0.6909], ["O", 0.7766, 0.9607, 0.6103], ["O", 0.635, 0.1061, 0.9857], ["O", 0.0489, 0.4708, 0.6021], ["O", 0.3016, 0.8659, 0.6549], ["O", 0.2398, 0.9087, 0.8575], ["In", 0.8551, 0.2803, 0.5108], ["In", 0.7327, 0.8026, 0.93], ["O", 0.5984, 0.4066, 0.8044], ["O", 0.7994, 0.7988, 0.5448], ["O", 0.0353, 0.8285, 0.9482], ["O", 0.9003, 0.7082, 0.0017], ["O", 0.6805, 0.6143, 0.611], ["In", 0.4068, 0.2077, 0.6001], ["In", 0.0155, 0.1688, 0.6884], ["O", 0.8124, 0.9471, 0.9671], ["O", 0.4819, 0.6262, 0.6525], ["O", 0.1891, 0.0282, 0.9597], ["O", 0.3681, 0.8731, 0.4327], ["O", 0.5875, 0.9642, 0.4157], ["O", 0.6743, 0.2187, 0.7649], ["In", 0.4004, 0.585, 0.587], ["In", 0.586, 0.1537, 0.5071], ["In", 0.5905, 0.1478, 0.9039], ["O", 0.2434, 0.5642, 0.6813], ["O", 0.7296, 0.2034, 0.4643], ["In", 0.7848, 0.6547, 0.8382], ["O", 0.5775, 0.001, 0.7184], ["O", 0.6801, 0.6342, 0.8959], ["O", 0.2536, 0.4278, 0.8574], ["O", 0.381, 0.3968, 0.6168], ["In", 0.8643, 0.6481, 0.5062], ["O", 0.4448, 0.07, 0.471], ["In", 0.2042, 0.7311, 0.5214], ["In", 0.2923, 0.1024, 0.5107], ["P", 0.6352, 0.5207, 0.9215], ["O", 0.9551, 0.3392, 0.7049], ["In", 0.0715, 0.5283, 0.8408], ["O", 0.6245, 0.8063, 0.6501], ["In", 0.3593, 0.7117, 0.699], ["P", 0.0997, 0.7478, 0.7809], ["O", 0.8268, 0.4752, 0.5316], ["O", 0.0583, 0.6887, 0.7398], ["In", 0.1077, 0.9193, 0.6607], ["O", 0.4748, 0.7661, 0.5725], ["O", 0.0623, 0.4394, 0.7835], ["O", 0.2543, 0.5293, 0.5308], ["O", 0.5014, 0.2545, 0.9479]]}, "definitions": "The barrier for holes is the channel's valence edge less the insulator's, and that for electrons is the insulator's conduction edge less the channel's. By our own rule, the glass's valence edge passes over one filled level for every 20 anions, which in oxides usually puts it 0.2 to 0.7 eV under the highest, and with nitrogen can put it further. Its conduction edge passes over up to as many empty levels that are spread over fewer than ten atoms.", "notes_on_the_results": {"why_null": "Most of this design's stacks have no gap, so charge can cross their interfaces and pin the line-up. The mean barriers are left null, as are those of each stack with no gap."}, "run_times": ["r²SCAN and HSE06 on the channel's crystal in our DFT code (8 atoms): 26 s on 16 vCPUs (Intel Xeon).", "melt, quench and vibrations of the glass with PET-MAD, 6 runs (114 atoms): 1,797 to 3,970 s each on 4 vCPUs (AMD EPYC).", "r²SCAN relaxation of the glass in our DFT code, 6 runs (114 atoms): 369 to 705 s each on 16 vCPUs (AMD EPYC, Intel Xeon).", "levels of the glass in our DFT code, once with HSE06 and twice with dielectric-dependent PBE0, 6 runs (114 atoms): 285 to 582 s each on 16 vCPUs (AMD EPYC).", "melt and quench of the insulator on the channel with PET-MAD, 10 runs (234 atoms): 778 to 1,244 s each on 16 vCPUs (AMD EPYC).", "r²SCAN relaxation of the stack in our DFT code, 10 runs (234 atoms): 171 to 320 s each on 16 vCPUs (AMD EPYC, Intel Xeon)."]}